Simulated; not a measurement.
{"formula": "MgAg2ZnGa", "space_group": "P3m1", "property": "orbital make-up of the electronic states", "method": {"name": "r²SCAN, with Löwdin's projections of the states", "program": "our DFT code", "known_error": "In our tests on 61 crystals, our DFT code and VASP agreed within 0.05 eV on a centre and 1 point on a share nine times in ten, but another choice of orbitals often changes a share by 10 to 60% of itself, and typically moves a centre by 0.1 eV, or by 0.3 for an early metal's d and 0.7 for a metal's p."}, "notes": ["Our DFT code projects the states on free atoms' orbitals, made orthogonal by Löwdin's method, and our own script averages over energy, so counts and shares are approximate.", "A shell's centre is the mean energy of the middle 80% of its filled states, over all its element's atoms, and its marks are the means around their 10% and 90% points. Its count includes its share of the bonds, so a formally empty shell has one too.", "In our tests against measurement (in arXiv:1505.05245 and arXiv:2007.11150), r²SCAN put the d states of Zn and Cd 1.6 to 3.2 eV too high.", "Energies are from the Fermi level, and states are counted down to −12 eV, or −17 for Zn 3d, Ga 4s and Ga 4p. A shell may have gaps between its marks, so its centre is a mean and needn't be a level. Weight in a distant band can pull a mark far out, and the centre too.", "Densities of states are of both spins, and are converged to about 5%, except beside narrow peaks and in dips. Those at the Fermi level are averaged over about 0.1 eV, so beside a steep edge they take in its tail."], "caution": "Some of these results are doubtful; see the notes after them.", "values": {"filled_shells": {"Ag 4d": {"electrons_per_atom": 9.8, "centre_eV": -5.6, "lower_mark_eV": -6.6, "upper_mark_eV": -4.7}, "Zn 3d": {"electrons_per_atom": 10.0, "centre_eV": -7.41, "lower_mark_eV": -7.7, "upper_mark_eV": -6.7}, "Ga 4s": {"electrons_per_atom": 1.5, "centre_eV": -6.25, "lower_mark_eV": -8.6, "upper_mark_eV": -1.8}, "Ga 4p": {"electrons_per_atom": 3.0, "centre_eV": -2.7, "lower_mark_eV": -6.4, "upper_mark_eV": -0.5}}, "states_at_the_fermi_level_per_eV_per_atom": 0.25, "mean_states_per_eV_per_atom_in_ranges_from_the_fermi_level": {"−1.5 to 0 eV": 0.33, "−0.3 to 0 eV": 0.26, "0 to 0.3 eV": 0.24, "0 to 1.5 eV": 0.2}, "shares_at_the_fermi_level_percent": {"Ga 4p": 44, "Ag 4d": 6, "Ga 4s": 4, "the rest": 46}, "states_at_the_fermi_level_per_eV_per_atom_of_its_element": {"Ag 4d": 0.037, "Zn 3d": 0.006, "Ga 4s": 0.046, "Ga 4p": 0.55}}, "structure": {"cell": {"a": 4.5, "c": 5.22}, "sites": [["Mg", "1a", 0, 0, 0], ["Ag", "1b", "1/3", "2/3", 0.1428], ["Ag", "1c", "2/3", "1/3", 0.8442], ["Zn", "1b", "1/3", "2/3", 0.6334], ["Ga", "1c", "2/3", "1/3", 0.3564]], "relaxed_in": "r²SCAN", "starting_structure": "a calculated one from the Alexandria database"}, "ground_state": {"method": "r²SCAN", "program": "our DFT code", "energy_above_hull_meV_per_atom": 69, "magnetic_order": "none"}, "notes_on_the_results": {"notes": ["Within 1.5 eV of the Fermi level the density of states, per eV and atom and averaged over about 0.1 eV, is highest (0.39) at −0.55 eV. Within 1.5 eV of the Fermi level it is lowest (0.17) at +0.90 eV.", "The rest of the states lies in shells that aren't named, such as most elements' outer s, or in no orbital, as between the atoms. At the Fermi level it is so large that the named shells are a poor description. Most metals' empty p shells aren't projected on, so their neighbours' counts and shares take in part of that weight."]}, "run_times": {"this_property": ["Our DFT code, r²SCAN single point with density of states (5 atoms, 567 k-points, 3,757-point k-mesh for the density of states): 53 s on 4 vCPUs (AMD EPYC)."]}}